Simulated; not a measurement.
{"material": "amorphous SiO₂/largely crystalline HfO₂ with an oxide layer of 75% P and 25% Nb", "family": "dipole layers between amorphous silica and largely crystalline hafnia", "design": {"dopant": "Nb", "codopant": "P", "share": 75}, "added_cations_1e14_per_cm2": {"Nb": 1.81, "P": 5.44}, "method": "Learned potentials made this structure. NEP89 quenched the two films, and PET-MAD relaxed them, and then, with every mass set to 25 u, melted the middle of the stack at 5000 K, held it at 3200 K for 4.5 ps, cooled it to 1400 K in 9 ps and then to 100 K, and relaxed it. r²SCAN at 500 eV (PAW, Γ point, dipole correction) then relaxed it for up to 12 steps, towards 0.12 eV/Å. Atoms tagged 0 stayed where the potentials put them, and those tagged 2 moved as one body. The undoped stacks' and crystalline oxides' values were calculated beforehand in the DFT code, with the same PAW files. A threshold shift is the vacuum step of a blank, which is the same stack with a layer of HfO₂, less this stack's. Each film's order is measured by the strongest Bragg peak of its outermost 12 cations, which is 1 in a perfect crystal. With only that many atoms, even a glass has a sizeable peak by chance. They are mostly atoms that are held during the melt, so either film can be less ordered nearer the layer. A cell counts only if a chain of bonds to oxygen joins the silica to the hafnia. By our own rule, a bond is within 1.25 times the sum of two covalent radii, or 3.1 Å for Ag, Cd, Hg, Tl, Pb, Bi and Po. This test wasn't applied to the blank's cells, or to those of the check against measurements. In trials with P alone, no chain of bonds joined the silica to the hafnia in 3 of 16 cells. The shift of such a cell is that of two separate faces with the oxide between them, and not of a bonded gate stack.", "check_against_measurements": "This method missed its check: for six elements, differences between mean shifts were 0.32 V off, where 0.25 was allowed and predicting no change gives 0.44. That supports a large change's direction, and not its size. The other quantities are unchecked. No measured shift was compared for Nb. No measured shift was compared for P.", "limits": "There is no silicon channel, gate metal or fixed charge, and the layer was put at the interface by hand. The potentials have no explicit long-range electrostatics. PET-MAD's energies favour large dipoles more than r²SCAN's do, so it probably exaggerates differences between layers. The slab's free faces can set its gap. The melt's height is fixed by an assumed volume for each oxide, which the added thickness mostly repeats.", "zero_of_the_shifts": "The blank only adds HfO₂ to HfO₂, which should shift nothing, yet its vacuum step lies 0.26 ± 0.05 V from that of the stack with no layer, for an unknown cause. So the zero of these shifts is unsure by about that much, and those from the blank were mostly more negative than the measured ones.", "threshold_shift_of_all_cells_V": {"mean": -0.595, "standard_error": 0.086, "cells": 114, "mean_from_the_stack_with_no_layer": -0.318}, "r2SCAN": {"vacuum_step_hafnia_less_silica_eV": -0.763, "slab_gap_eV": 2.763, "highest_filled_state_shares": {"O": 0.95, "Si": 0.0, "Hf": 0.05, "P": 0.0, "Nb": 0.0}, "lowest_empty_state_shares": {"O": 0.31, "Si": 0.0, "Hf": 0.05, "P": 0.01, "Nb": 0.63}, "threshold_shift_V": -0.73, "largest_force_left_eV_per_angstrom": 3.03, "dopants": {"Nb": {"effective_coordination_number": 4.22, "oxygen_bond_angstrom": 1.913, "share_of_its_oxygens_on_Si": 0.1, "share_of_its_oxygens_on_Hf": 0.8}, "P": {"effective_coordination_number": 3.88, "oxygen_bond_angstrom": 1.535, "share_of_its_oxygens_on_Si": 0.27, "share_of_its_oxygens_on_Hf": 0.45}}, "strongest_Bragg_peak_of_the_outermost": {"Hf": 1.0, "Si": 0.38}, "fewest_bonds_to_cut_to_part_the_films": 4, "Si_O_Si_bridges": 44, "oxygens_on_one_Si": 9, "O_O_bonds": 0}, "HSE06_on_that_structure": {"vacuum_step_hafnia_less_silica_eV": -0.806, "slab_gap_eV": 3.86}, "structure_from_the_learned_potentials": {"cell_angstrom": [10.5, 10.5, 30.0], "elements": "O Si Si O O Si Si O O Si O O Si O O O O O Si O O O O O O O O O Si O O Si O O O Si Si O O O Si O O O Si O O Si O O Si Si Si O Si O O O O Si O O Si Si Si O Si Si O O O O Hf Hf O Hf Hf O O O Hf Hf O O O O O O O O O O Hf O O O Hf Hf Hf O O O O O O Hf O Hf O O O O O O O O O Hf Hf Hf O O O Hf O O O Hf O O Hf Hf Hf O O Hf O O Hf O O Hf O Hf O P O O O O P O O O P O O O O O P Nb O Nb P O O O O O O P", "tags": "1000101111101001001100001010101011101111000010000101110001101010001001101211121122121222121222211212211122211212112222212111111212112122221111221111111111111111111111111111", "positions_angstrom": [[10.236, 0.172, 9.69], [2.773, 7.508, 5.996], [5.548, 6.995, 6.8], [3.584, 1.217, 7.741], [6.603, 0.855, 15.024], [3.217, 6.475, 8.506], [10.434, 5.168, 10.532], [9.111, 4.919, 15.002], [3.203, 0.02, 10.214], [7.463, 0.487, 11.408], [8.313, 2.482, 9.128], [2.497, 7.604, 7.595], [2.518, 10.184, 11.654], [8.548, 8.969, 5.838], [0.393, 4.509, 6.574], [0.995, 8.466, 9.699], [6.854, 7.806, 7.312], [10.115, 5.268, 8.937], [3.574, 1.348, 9.315], [2.325, 8.572, 11.889], [9.142, 8.653, 8.408], [6.147, 5.694, 6.038], [2.276, 0.732, 5.608], [8.913, 0.657, 7.375], [9.823, 2.284, 11.16], [10.33, 0.14, 5.23], [1.076, 5.555, 15.534], [8.212, 4.478, 7.281], [10.201, 0.77, 11.173], [4.796, 1.503, 5.458], [9.077, 4.547, 11.12], [2.027, 4.667, 6.528], [3.632, 4.676, 15.718], [8.991, 10.357, 12.008], [4.991, 2.022, 9.75], [0.05, 9.358, 8.828], [5.444, 3.616, 9.52], [2.354, 2.383, 9.577], [6.394, 10.277, 12.433], [1.349, 4.41, 10.768], [6.69, 4.342, 6.739], [7.545, 0.778, 5.114], [4.416, 7.71, 5.843], [2.776, 3.269, 6.118], [6.46, 10.037, 14.031], [5.593, 3.934, 7.881], [2.401, 5.958, 5.56], [9.656, 5.201, 7.39], [9.346, 6.672, 6.779], [7.46, 2.054, 11.679], [8.824, 0.057, 5.843], [2.69, 3.597, 10.579], [1.661, 7.529, 10.789], [2.877, 6.757, 10.064], [1.202, 10.078, 5.936], [2.55, 5.073, 8.016], [4.798, 6.534, 8.16], [0.402, 6.6, 11.258], [4.075, 4.342, 10.134], [6.364, 1.635, 5.871], [6.768, 4.004, 10.312], [6.475, 1.238, 7.454], [8.242, 3.153, 10.674], [3.366, 1.736, 6.225], [7.773, 1.135, 8.437], [0.888, 9.844, 7.526], [3.426, 3.113, 15.666], [8.456, 7.984, 7.103], [6.737, 3.186, 5.626], [2.263, 2.772, 16.739], [7.392, 0.176, 9.797], [1.851, 8.677, 5.342], [4.726, 3.83, 20.853], [4.596, 2.237, 24.46], [6.801, 1.702, 17.376], [10.002, 0.834, 19.466], [1.41, 8.666, 20.738], [2.845, 1.089, 24.884], [2.859, 4.479, 21.222], [0.653, 9.607, 18.851], [2.843, 10.155, 23.357], [6.348, 10.153, 23.355], [9.824, 4.805, 21.129], [4.596, 3.49, 22.878], [7.797, 9.174, 14.283], [6.348, 8.78, 24.825], [9.846, 8.779, 24.836], [8.107, 8.742, 22.873], [5.017, 10.474, 19.236], [2.844, 6.341, 24.885], [6.225, 2.479, 20.652], [4.596, 0.766, 23.069], [9.843, 4.899, 23.361], [8.095, 6.018, 23.065], [6.347, 1.088, 24.883], [2.868, 9.974, 21.295], [2.809, 6.001, 16.975], [4.595, 7.488, 24.457], [8.037, 3.926, 20.679], [1.088, 8.742, 22.873], [8.098, 3.492, 22.876], [6.133, 7.712, 19.996], [6.499, 10.031, 21.202], [3.166, 8.483, 19.298], [1.095, 0.769, 23.068], [2.842, 4.901, 23.363], [4.594, 6.015, 23.07], [1.237, 5.469, 20.456], [0.179, 7.176, 19.816], [6.347, 3.53, 24.831], [9.844, 9.259, 16.277], [8.098, 0.769, 23.065], [6.202, 8.043, 16.796], [2.317, 6.984, 21.125], [1.095, 3.49, 22.881], [2.842, 8.781, 24.825], [6.346, 6.34, 24.884], [8.098, 2.236, 24.459], [6.346, 4.902, 23.36], [7.95, 8.768, 20.562], [4.597, 8.74, 22.873], [6.294, 4.948, 21.303], [1.919, 4.983, 18.577], [6.621, 1.048, 19.342], [9.901, 9.882, 21.095], [10.035, 1.086, 17.34], [8.573, 2.216, 19.789], [8.097, 7.488, 24.456], [8.292, 7.7, 18.81], [9.841, 3.528, 24.835], [2.604, 9.528, 17.711], [9.626, 9.213, 14.004], [1.092, 7.489, 24.458], [2.615, 0.842, 18.573], [9.842, 6.336, 24.885], [9.846, 10.15, 23.359], [9.846, 1.085, 24.886], [1.093, 6.016, 23.069], [4.614, 9.085, 20.571], [8.183, 10.249, 19.199], [4.319, 9.706, 16.677], [10.158, 7.92, 18.02], [2.846, 3.53, 24.836], [1.095, 2.235, 24.463], [7.288, 3.215, 15.43], [6.387, 2.068, 15.97], [1.031, 0.28, 11.966], [2.888, 2.317, 14.354], [1.628, 7.686, 17.27], [4.897, 2.421, 16.029], [4.972, 8.483, 16.018], [10.052, 7.249, 14.371], [3.428, 0.455, 12.787], [5.141, 2.274, 13.214], [10.165, 6.063, 15.392], [2.945, 2.818, 12.008], [4.756, 6.055, 18.15], [7.128, 5.469, 16.562], [6.79, 5.308, 14.014], [1.523, 10.48, 16.2], [3.721, 1.997, 13.057], [6.532, 6.51, 18.3], [5.302, 9.03, 14.565], [2.329, 2.623, 18.617], [7.469, 4.869, 15.219], [9.626, 6.508, 16.745], [7.403, 5.071, 19.107], [3.932, 7.39, 15.864], [4.05, 3.094, 19.125], [0.791, 2.411, 19.697], [10.09, 0.552, 14.76], [0.021, 0.19, 16.209]]}, "structure_after_r2SCAN": {"cell_angstrom": [10.5, 10.5, 30.0], "elements": "O Si Si O O Si Si O O Si O O Si O O O O O Si O O O O O O O O O Si O O Si O O O Si Si O O O Si O O O Si O O Si O O Si Si Si O Si O O O O Si O O Si Si Si O Si Si O O O O Hf Hf O Hf Hf O O O Hf Hf O O O O O O O O O O Hf O O O Hf Hf Hf O O O O O O Hf O Hf O O O O O O O O O Hf Hf Hf O O O Hf O O O Hf O O Hf Hf Hf O O Hf O O Hf O O Hf O Hf O P O O O O P O O O P O O O O O P Nb O Nb P O O O O O O P", "tags": "1000101111101001001100001010101011101111000010000101110001101010001001101211121122121222121222211212211122211212112222212111111212112122221111221111111111111111111111111111", "positions_angstrom": [[10.247, 0.203, 9.652], [2.773, 7.508, 5.996], [5.548, 6.995, 6.8], [3.584, 1.217, 7.741], [6.55, 1.16, 14.828], [3.217, 6.475, 8.506], [10.422, 5.214, 10.531], [8.908, 5.45, 14.594], [3.073, 0.153, 10.274], [7.392, 0.58, 11.33], [8.312, 2.488, 9.119], [2.497, 7.604, 7.595], [2.451, 10.222, 11.712], [8.548, 8.969, 5.838], [0.393, 4.509, 6.574], [1.006, 8.502, 9.718], [6.854, 7.806, 7.312], [10.115, 5.268, 8.937], [3.517, 1.413, 9.3], [2.355, 8.604, 11.885], [9.142, 8.653, 8.408], [6.147, 5.694, 6.038], [2.276, 0.732, 5.608], [8.913, 0.657, 7.375], [9.876, 2.351, 11.097], [10.33, 0.14, 5.23], [0.865, 5.866, 15.2], [8.212, 4.478, 7.281], [10.175, 0.829, 11.109], [4.796, 1.503, 5.458], [9.064, 4.591, 11.121], [2.027, 4.667, 6.528], [3.804, 5.264, 15.115], [8.92, 10.466, 11.887], [4.946, 2.06, 9.75], [0.05, 9.358, 8.828], [5.429, 3.641, 9.513], [2.338, 2.508, 9.4], [6.341, 10.389, 12.349], [1.343, 4.468, 10.757], [6.69, 4.342, 6.739], [7.545, 0.778, 5.114], [4.416, 7.71, 5.843], [2.776, 3.269, 6.118], [6.499, 10.26, 13.955], [5.593, 3.934, 7.881], [2.401, 5.958, 5.56], [9.656, 5.201, 7.39], [9.346, 6.672, 6.779], [7.484, 2.128, 11.646], [8.824, 0.057, 5.843], [2.653, 3.655, 10.476], [1.671, 7.555, 10.8], [2.87, 6.768, 10.065], [1.202, 10.078, 5.936], [2.55, 5.073, 8.016], [4.798, 6.534, 8.16], [0.395, 6.639, 11.248], [4.071, 4.387, 10.132], [6.364, 1.635, 5.871], [6.769, 4.044, 10.265], [6.475, 1.238, 7.454], [8.239, 3.218, 10.634], [3.366, 1.736, 6.225], [7.773, 1.135, 8.437], [0.888, 9.844, 7.526], [3.576, 3.693, 15.302], [8.456, 7.984, 7.103], [6.737, 3.186, 5.626], [2.409, 3.719, 16.463], [7.337, 0.201, 9.75], [1.851, 8.677, 5.342], [5.02, 4.716, 20.286], [4.901, 2.944, 24.037], [6.957, 2.245, 17.053], [10.198, 1.313, 19.057], [1.666, 9.329, 20.318], [3.15, 1.796, 24.461], [3.179, 5.238, 20.83], [0.856, 10.094, 18.351], [3.148, 10.862, 22.933], [6.653, 10.86, 22.932], [10.14, 5.438, 20.759], [4.901, 4.197, 22.455], [7.911, 9.536, 14.206], [6.653, 9.487, 24.402], [10.151, 9.486, 24.413], [8.412, 9.449, 22.45], [5.3, 11.026, 18.828], [3.148, 7.048, 24.462], [6.499, 3.25, 20.199], [4.901, 1.473, 22.646], [10.148, 5.606, 22.938], [8.4, 6.725, 22.642], [6.652, 1.795, 24.46], [3.144, 10.674, 20.848], [2.479, 6.186, 16.422], [4.9, 8.195, 24.034], [8.38, 4.446, 20.336], [1.392, 9.449, 22.45], [8.403, 4.199, 22.453], [6.37, 8.334, 19.73], [6.722, 10.737, 20.814], [3.335, 9.109, 18.858], [1.4, 1.476, 22.644], [3.147, 5.608, 22.94], [4.899, 6.722, 22.647], [1.518, 6.167, 20.165], [0.507, 7.793, 19.426], [6.652, 4.237, 24.408], [9.957, 9.798, 15.991], [8.403, 1.476, 22.642], [6.356, 8.261, 16.737], [2.649, 7.729, 20.772], [1.399, 4.198, 22.458], [3.146, 9.488, 24.402], [6.65, 7.047, 24.46], [8.403, 2.943, 24.035], [6.65, 5.609, 22.937], [8.159, 9.393, 20.258], [4.902, 9.447, 22.45], [6.711, 5.658, 20.868], [2.04, 5.587, 18.275], [6.827, 1.668, 19.048], [10.182, 10.476, 20.675], [10.338, 1.668, 16.927], [8.865, 2.696, 19.465], [8.402, 8.195, 24.033], [8.563, 8.108, 18.721], [10.146, 4.235, 24.411], [2.732, 9.77, 17.128], [9.724, 9.688, 13.737], [1.397, 8.196, 24.034], [2.844, 1.269, 17.793], [10.147, 7.043, 24.462], [10.151, 10.857, 22.935], [10.15, 1.792, 24.463], [1.398, 6.723, 22.646], [4.831, 9.703, 20.158], [8.375, 10.731, 18.786], [4.585, 10.101, 16.47], [10.246, 8.44, 17.684], [3.15, 4.238, 24.413], [1.4, 2.942, 24.04], [7.297, 3.56, 14.939], [6.44, 2.476, 15.657], [0.879, 0.172, 12.0], [2.952, 2.693, 14.164], [1.592, 8.019, 16.797], [4.971, 2.909, 15.763], [5.15, 8.783, 15.996], [10.069, 7.678, 14.01], [3.259, 0.555, 12.873], [5.095, 2.321, 12.909], [9.989, 6.505, 15.02], [2.83, 2.687, 11.785], [5.27, 5.941, 18.753], [6.992, 5.712, 16.286], [6.502, 5.695, 13.745], [1.652, 10.857, 15.654], [3.662, 2.086, 12.93], [6.822, 6.817, 18.206], [5.445, 9.135, 14.501], [2.569, 2.941, 18.263], [7.291, 5.237, 14.886], [9.493, 7.081, 16.345], [8.063, 5.499, 18.656], [3.96, 7.834, 16.094], [4.214, 3.384, 18.923], [1.147, 2.664, 19.43], [10.123, 1.066, 14.406], [0.176, 0.707, 15.807]]}, "notes_on_the_results": {"note": "This is one small cell. Its step scatters from cell to cell by 0.6 to 1.2 V, depending on the layer, so only the mean of many is a prediction. A state's shares are as the DFT code divides it among the atoms, and another division would give other shares. In 30 of the 114 cells in the mean, cutting 3 bonds or fewer would part the two films. The other 84 have a mean shift of −0.62 ± 0.10 V."}, "run_times": ["melt and quench of 2 cells with the learned potential PET-MAD, 64 runs (172 atoms): 2,128 to 6,033 s each on 4 vCPUs (AMD EPYC, Intel Xeon).", "r²SCAN relaxation, 127 runs (172 atoms): 105 to 955 s each on 16 vCPUs (AMD EPYC, Intel Xeon).", "HSE06 single point, 3 runs (172 atoms): 422 to 523 s each on 16 vCPUs (AMD EPYC, Intel Xeon)."]}